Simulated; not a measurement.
{"formula": "Hf2CrFe3", "space_group": "R-3m", "property": "magnetocrystalline anisotropy and orbital moments", "method": {"name": "r²SCAN with spin–orbit coupling, in the projected form, by second variation, summed by tetrahedra, without the spins' canting", "program": "dft", "known_error": "On 20 ferromagnetic metals in our tests, given their measured structures and orders, it had the measured easy direction for 16 and the anisotropy constant within a factor of two for 10, but another order can reverse its sign. r²SCAN has no unique form for spins that can tilt. On 60 random magnets with small cells, in the DFT code but with smearing, older PAW data and coarser k-meshes, the spin–orbit part in its multicollinear form, which we trust less, differed from the projected form's by a median of 21%, and had the other sign for 6."}, "notes": ["With so heavy an element, second variation can be a third off a self-consistent result.", "The anisotropy is for 0 K, and includes the dipolar energy. We haven't tested the orbital moments against measurements.", "The remaining notes are on the crystal's structure and ground state.", "r²SCAN puts the magnetic metals Cr, Fe and Co too low in energy beside many of their compounds, so one that has been made can seem unstable, most of all where that element is among its competing phases.", "r²SCAN can give a metal moments that are too large, or that the real one lacks, and can choose the wrong order."], "caution": "The crystal's structure or ground state is in some doubt; see the notes after the results.", "structure": {"cell": {"a": 4.975, "c": 12.175}, "sites": [["Hf", "6c", 0, 0, 0.3754], ["Cr", "3a", 0, 0, 0], ["Fe", "9d", 0.5, 0, 0.5]], "relaxed_in": "r²SCAN", "starting_structure": "a calculated one from the Alexandria database"}, "values": {"anisotropy_constant_MJ_per_m3": 1.47, "anisotropy_energy_meV_per_magnetic_atom": 0.2, "easy_axis": "c", "direction_is_clear_of_the_k_point_error": true, "orbital_moments_μB": {"spins along c": {"Hf": -0.007, "Cr": -0.085, "Fe": 0.045}, "spins along a": {"Hf": -0.012, "Cr": -0.032, "Fe": 0.044}}}, "ground_state": {"method": "r²SCAN", "program": "dft", "energy_above_hull_meV_per_atom": 94, "magnetic_order": "antiferromagnetic", "kind_of_order_is_decided_in_this_method": false}, "notes_on_the_results": {"notes": ["In the calculated order, spins are opposed in half of the Cr–Fe pairs at 2.49 Å and in none of the Fe–Fe pairs at 2.49 Å. The real crystal's pattern can be another.", "Spin–orbit coupling is added to the collinear state by second variation. In r²SCAN the spin moments within atomic spheres are Hf ±0.22 and ±0.08; Cr ±1.71; Fe ±2.28 μB. The magnetic atoms are taken to be those of Cr and Fe.", "The easy axis is c. Spins at right angles to it, along a, cost 0.200 meV per magnetic atom more, so K = 1.47 MJ/m³, to within about 0.19 from the k-points and how they are summed.", "In meV per magnetic atom, the energy along a less that along c is made of +0.316 from spin–orbit coupling in second variation with smearing, −0.053 from removing the smearing and −0.063 from the dipolar fields between the atoms (without a sample's shape). Half the change in each element's spin–orbit energy is Hf +0.181, Cr −0.031, Fe +0.174. That splits what two elements cause together equally between them, and would add up to the first part if second order were exact.", "Orbital moments are means over a site's atoms, projected on orthogonalised (Löwdin) atomic orbitals, in second variation, and positive where parallel to the atom's spin.", "The dipolar part is summed over the spin density of the run without spin–orbit coupling. It leaves out each atom's field on itself, taking an atom to be all the points that lie nearest to it. With touching spheres as the atoms, it would be −0.064 meV per magnetic atom, in place of −0.063.", "In its projected form, r²SCAN sees the spin density only along the direction that is being tested, so a tilt of the spins away from that direction has no exchange field. Symmetry lets the spins cant when they lie along some of these directions. The projected form leaves out the energy of that canting, which can exceed the whole anisotropy, and reverse its sign.", "The finest k-mesh has 6,912 points. The directions' energies are summed on it by tetrahedra, which have no smearing but converge more slowly with the k-mesh. The density, the spin and orbital moments and the elements' shares have a Gaussian smearing of 0.1 eV. The PAW data and the cutoff, of 561 eV, are the defaults of the DFT code.", "The remaining notes are on the crystal's structure and ground state.", "In its magnetic order, a distortion shifts atoms by up to 0.01 Å, which is averaged out in the structure that is given."]}, "run_times": {"this_property": ["r²SCAN single point (12 atoms, 256 k-points, spin-polarised): 54 s on 8 vCPUs (Intel Xeon).", "NumPy and SciPy, dipolar sum over the spin density: 6 s on 8 vCPUs (Intel Xeon).", "r²SCAN single point with force-theorem magnetic anisotropy, continued from the converged state, 2 runs (12 atoms, 256 k-points, spin-polarised): 11 min (2,048-point k-mesh for the non-self-consistent bands) and 28 min (6,912-point k-mesh for the non-self-consistent bands) on 8 vCPUs (Intel Xeon).", "Together these used 5.4 vCPU-hours."]}}